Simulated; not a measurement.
{"formula": "CsTlHgS2", "space_group": "P2/c", "property": "spin–orbit splittings at the band edges", "method": {"name": "r²SCAN with spin–orbit coupling", "program": "dft", "known_error": "In our tests on 11 semiconductors with no atom heavier than tellurium, r²SCAN's split-off energies were typically 5% under the measured ones (in Carrier and Wei, arXiv:cond-mat/0403409), while its gaps are usually too narrow, and its spin splittings have had only one test against measurement (Sakano et al., arXiv:1205.3005)."}, "notes": ["The bands, and so the gap, were made self-consistent with spin–orbit coupling, with no atom moved.", "The crystal has an inversion, which with time reversal keeps every level twofold, so no band's spins are split.", "Coordinates of k are in the reciprocal axes of the conventional cell.", "The remaining notes are on the crystal's structure and ground state.", "The gap in r²SCAN+rVV10 is typically 20 to 30% too narrow, by our tests."], "caution": "The crystal's structure or ground state is in some doubt; see the notes after the results.", "structure": {"cell": {"a": 7.537, "b": 6.141, "c": 6.955, "beta": 100.96}, "sites": [["Cs", "2e", 0, 0.2377, 0.25], ["Tl", "2f", 0.5, 0.0345, 0.25], ["Hg", "2b", 0.5, 0.5, 0], ["S", "4g", 0.2568, 0.286, 0.8357]], "relaxed_in": "r²SCAN+rVV10", "starting_structure": "a calculated one from the Alexandria database"}, "values": {"r²SCAN_gap_without_the_coupling_eV": 1.68, "r²SCAN_gap_with_the_coupling_eV": 1.61, "valence_top_at": "zone-boundary point k = (0.5, 0, 0)", "conduction_bottom_at": "zone-boundary point k = (0.5, 0, 0)", "valence_spin_splitting_meV": 0, "valence_spin_splitting_coefficient_α_eV_Å": 0, "conduction_spin_splitting_meV": 0, "conduction_spin_splitting_coefficient_α_eV_Å": 0}, "ground_state": {"method": "r²SCAN+rVV10", "program": "dft", "energy_above_hull_meV_per_atom": 55, "magnetic_order": "none"}, "notes_on_the_results": {"notes": ["Without the coupling, neither edge is a threefold level that lies clear of the other bands, so no split-off energy is given.", "The remaining notes are on the crystal's structure and ground state.", "The crystal's relaxation moved far from the starting structure."]}, "run_times": {"this_property": ["r²SCAN single point, 2 runs (10 atoms): 8 s (36 k-points) and 12 s (120 k-points) on 4 vCPUs (Intel Xeon).", "r²SCAN single point with band energies (10 atoms, 36 k-points, bands at 89 k-points): 9 s on 16 vCPUs (Intel Xeon).", "r²SCAN single point with band energies (10 atoms, 36 k-points, bands at 23 k-points): 15 s on 4 vCPUs (Intel Xeon).", "r²SCAN+SOC single point with band energies (10 atoms, 36 k-points, with a search for the band edges over many further k-points): 16 s on 16 vCPUs (Intel Xeon).", "Together these used 9.0 vCPU-minutes."]}}